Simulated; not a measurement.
{"formula": "K3Bi2NpS6", "space_group": "C2/m", "property": "magnetic ground state among collinear orders", "method": {"name": "r²SCAN+rVV10", "program": "dft", "known_error": "On compounds of Ce, Yb and the actinides in our tests, it told rightly whether a magnet has a net moment or is an antiferromagnet in 29 of 41, and gave moments to 30 of 43 that have no magnetic order."}, "notes": ["The moments are spins alone, and a site's is that within a sphere whose radius is about 0.4 of its atom's shortest bond.", "The values with spin–orbit coupling rest on a further run, with no atom moved and the spins started along c. All the others leave it out. A small change in an actinide's spin doesn't show that the coupling matters little.", "A partly filled 5f shell has several states in r²SCAN, and a calculation can end in one that is up to 0.1 eV per atom above the lowest, with another gap and another ranking of the magnetic orders.", "The moments on neptunium are the spins alone, without the orbital moment, which opposes the spin and is usually as large or larger. The real moments on neptunium, and their order, may be quite different, or they may vanish.", "r²SCAN puts the filled 5f levels of neptunium too high and the empty ones too low, so the real gap may be much wider than r²SCAN's.", "The ground state's two gaps alone don't show whether spin–orbit coupling has inverted the bands.", "With spin–orbit coupling a gap in r²SCAN+rVV10 is usually too narrow, unless the bands are inverted, so it needn't be nearer the real one than the gap without."], "caution": "Some of these results are doubtful; see the notes after them.", "structure": {"cell": {"a": 7.145, "b": 12.374, "c": 7.684, "beta": 108.04}, "sites": [["K", "2a", 0, 0, 0], ["K", "4g", 0, 0.332, 0], ["Bi", "4h", 0, 0.1665, 0.5], ["Np", "2d", 0, 0.5, 0.5], ["S", "4i", 0.2389, 0, 0.7128], ["S", "8j", 0.2367, 0.334, 0.7123]], "relaxed_in": "r²SCAN+rVV10", "starting_structure": "a calculated one from the Alexandria database"}, "values": {"magnetic_order": "antiferromagnetic", "kind_of_order_is_decided_in_this_method": false, "net_moment_μB_per_formula_unit": 0.0, "site_moments_μB": {"Np": [3.66, -3.66]}, "with_spin_orbit": {"sizes_of_spin_moments_μB": {"Np": 3.5}}, "without_it_on_the_same_k_points": {"sizes_of_spin_moments_μB": {"Np": 3.66}}, "list_of_orders_from_another_structure_or_filling": [{"order": "the ground state's order (spins opposed in 2/3 of the Np–Np pairs at 7.14 Å and all at 7.68 Å)", "energy_meV_per_magnetic_atom": -216}, {"order": "spins opposed in 2/3 of the Np–Np pairs at 7.14 Å and none at 7.68 Å", "energy_meV_per_magnetic_atom": -1.2}, {"order": "parallel spins", "energy_meV_per_magnetic_atom": 0}, {"order": "spins opposed in none of the Np–Np pairs at 7.14 Å and all at 7.68 Å", "energy_meV_per_magnetic_atom": 0.0}]}, "ground_state": {"method": "r²SCAN+rVV10", "program": "dft", "energy_above_hull_meV_per_atom": 0}, "notes_on_the_results": {"notes": ["By their coarse meshes of k-points, the list's energies can be several meV off.", "The runs in the list of orders had another structure, spin state or filling of the orbitals than the ground state, so their energies don't measure the coupling of its spins.", "Spins are opposed in 2/3 of the Np–Np pairs at 7.14 Å and in all at 7.68 Å. The spins form alternating (1 1 −1) layers, 5.4 Å apart. With its spins parallel, the net moment is 4.00 μB per formula unit, which counts the spin outside the spheres too.", "This is the lowest state found from six collinear starts. The list's distances and energies, per Np, are from rougher runs with fewer k-points, on the structure relaxed from parallel spins. With the full k-points, and relaxed only where that promised a gain, this state lies 216 meV per Np below parallel spins. Relaxing this order promised next to no gain, so its structure is the one to which the parallel start relaxed. The list leaves out further states, from −1.0 up.", "Its orders lie further apart than couplings of spins could put them, mostly by their fillings of the 5f orbitals, so the order is in doubt."]}}